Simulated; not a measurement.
{"formula": "AgZn2AlS4", "space_group": "I-42m", "property": "quasiparticle band gap", "method": {"name": "G₀W₀ from r²SCAN with the DFT code's correction for the incomplete basis, without phonons or spin–orbit coupling, but for the values that name the coupling", "program": "The DFT code, with the basis correction from", "known_error": "In our tests on 29 compounds of Ag, G₀W₀ from r²SCAN with the basis correction and the self-energy's diagonal alone missed 16 measured band gaps by 0.2 eV on average (by 7% in the median) and by 0.4 at worst, and was too wide in 4 and too narrow in 12. It lay from 0.27 eV below to 0.70 eV above the 13 measured optical gaps, which excitons can lower, and differed from them by 9% in the median. Spin–orbit coupling was included in those tests."}, "notes": ["For the gap with spin–orbit coupling, each band edge is moved as the coupling moves it in r²SCAN.", "Excitons absorb light below this gap: by some tens of meV in a covalent semiconductor, by up to several tenths of an eV in an oxide, and by 1 to 4 eV where molecular ions or separate groups, such as NO₂⁻ or VO₄³⁻, hold them."], "structure": {"cell": {"a": 5.538, "c": 10.63}, "sites": [["Ag", "2a", 0, 0, 0], ["Zn", "4d", 0, 0.5, 0.25], ["Al", "2b", 0, 0, 0.5], ["S", "8i", 0.2292, 0.2292, 0.3711]], "relaxed_in": "r²SCAN", "starting_structure": "a calculated one from the Alexandria database"}, "values": {"band_gap_eV": 3.6, "gap_type": "direct", "valence_top_at": "Γ", "conduction_bottom_at": "Γ", "least_direct_gap_eV": 3.6, "numerical_error_eV": 0.25, "quasiparticle_weight_at_valence_top": 0.78, "quasiparticle_weight_at_conduction_bottom": 0.81, "gap_between_the_same_states_in_r²SCAN_eV": 2.42, "gap_between_the_same_states_with_bare_exchange_eV": 9.9, "band_gap_with_spin_orbit_eV": 3.59, "least_direct_gap_with_spin_orbit_eV": 3.59}, "ground_state": {"method": "r²SCAN", "program": "dft", "energy_above_hull_meV_per_atom": 13, "band_gap_eV": 2.42, "magnetic_order": "none"}, "notes_on_the_results": {"notes": ["On 32 k-points, with the screening and the empty bands cut off at 100 eV, G₀W₀'s gap is an unconverged 3.26 eV between the final edge states. Extrapolating the mesh, from 16 and 32 points, changes that by +0.04 eV. The DFT code's own correction for the incomplete basis, taken from two further runs on that finer mesh, one without it and one with it and with the program's own choice of bands and screening cutoff, changes it by +0.30 eV. The numerical error is about ±0.25 eV, mostly from the basis. The basis's share of that error isn't measured for this crystal, but is taken as 40% of the correction, and at least 0.25 eV.", "The compact d levels of Ag and Zn converge very slowly with the basis in GW, so where they form a band edge, the gap rests on the DFT code's correction for that basis, and may be off by a few tenths of an eV. Its accuracy isn't established for Zn, where the error may be larger.", "Spin–orbit coupling changes r²SCAN's gap by under 0.02 eV.", "As is usual, this G₀W₀ takes only the self-energy's diagonal, and linearises the quasiparticle equation. The weights Z are from the runs without the basis correction.", "The DFT code gives the quasiparticle levels and their correction for the basis, and our own scripts extrapolate them in k-points and interpolate them onto a denser mesh of k-points."]}, "run_times": {"this_property": ["G₀W₀@r²SCAN quasiparticle energies with their ground state, 2 runs (8 atoms, 405 bands, 100 eV screening cutoff): 26 s (16 k-points) and 42 s (32 k-points) on 4 vCPUs (Intel Xeon).", "r²SCAN single point with band energies (8 atoms, 75 k-points, bands at 6 k-points): 7 s on 4 vCPUs (Intel Xeon Platinum 8488C).", "G₀W₀@r²SCAN quasiparticle energies without the basis correction, with their ground state (8 atoms, 32 k-points, 405 bands, 100 eV screening cutoff): 39 s on 4 vCPUs (Intel Xeon).", "G₀W₀@r²SCAN quasiparticle energies with the basis correction, with their ground state (8 atoms, 32 k-points, 252 bands, 101 eV screening cutoff): 41 s on 4 vCPUs (Intel Xeon).", "r²SCAN+SOC single point with band energies (8 atoms, 75 k-points, with a search for the band edges over many further k-points): 32 s on 4 vCPUs (Intel Xeon 6975P-C).", "Together these used 12 vCPU-minutes."]}}